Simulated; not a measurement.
{"formula": "BaCrN3", "space_group": "P2_1/m", "property": "orbital make-up of the electronic states", "method": {"name": "r²SCAN, with Löwdin's projections of the states", "program": "our DFT code", "known_error": "In our tests on 61 crystals, our DFT code and VASP agreed within 0.05 eV on a centre and 1 point on a share nine times in ten, but another choice of orbitals often changes a share by 10 to 60% of itself, and typically moves a centre by 0.1 eV, or by 0.3 for an early metal's d and 0.7 for a metal's p."}, "notes": ["Our DFT code projects the states on free atoms' orbitals, made orthogonal by Löwdin's method, and our own script averages over energy, so counts and shares are approximate.", "A shell's centre is the mean energy of the middle 80% of its filled states, over all its element's atoms, and its marks are the means around their 10% and 90% points. Its count includes its share of the bonds, so a formally empty shell has one too.", "What a shell has below the lowest energy that is counted, as in the 2s bands of N, O and F, is left out, so its count can be short.", "Energies are from the Fermi level, and states are counted down to −12 eV, or −17 for Ba 5p. A shell may have gaps between its marks, so its centre is a mean and needn't be a level. Weight in a distant band can pull a mark far out, and the centre too.", "Densities of states are of both spins, and are converged to about 5%, except beside narrow peaks and in dips. Those at the Fermi level are averaged over about 0.1 eV, so beside a steep edge they take in its tail.", "The rest of the states lies in shells that aren't named, such as most elements' outer s, or in no orbital, as between the atoms. Most metals' empty p shells aren't projected on, so their neighbours' counts and shares take in part of that weight.", "The empty d shell of Ba is projected on for the shares, and not for the counts.", "The d shell of Ba is wide enough to take in part of the neighbours' states, so its weight at the Fermi level can be too high.", "These states are calculated without spin–orbit coupling, which would split Ba 5p.", "The remaining notes are on the crystal's structure and ground state.", "r²SCAN can give a metal moments that are too large, or that the real one lacks, and can choose the wrong order."], "caution": "The crystal's structure or ground state is in some doubt; see the notes after the results.", "structure": {"cell": {"a": 4.163, "b": 5.745, "c": 6.444, "beta": 103.3}, "sites": [["Ba", "2e", 0.3882, 0.25, 0.7278], ["Cr", "2e", 0.0819, 0.25, 0.1687], ["N", "2a", 0, 0, 0], ["N", "2e", 0.4941, 0.25, 0.3164], ["N", "2e", 0.8114, 0.25, 0.3687]], "relaxed_in": "r²SCAN", "starting_structure": "a calculated one from the Alexandria database"}, "values": {"filled_shells": {"Ba 5p": {"electrons_per_atom": 5.9, "centre_eV": -13.6, "lower_mark_eV": -14.1, "upper_mark_eV": -12.1}, "Cr 3d": {"electrons_per_atom": 4.5, "centre_eV": -3.49, "lower_mark_eV": -6.9, "upper_mark_eV": -0.8}, "N 2p": {"electrons_per_atom": 3.7, "centre_eV": -5.13, "lower_mark_eV": -7.6, "upper_mark_eV": -1.5}}, "states_at_the_fermi_level_per_eV_per_atom": 0.11, "mean_states_per_eV_per_atom_in_ranges_from_the_fermi_level": {"−1.5 to 0 eV": 0.33, "−0.3 to 0 eV": 0.15, "0 to 0.3 eV": 0.091, "0 to 1.5 eV": 0.39}, "shares_at_the_fermi_level_percent": {"N 2p": 47, "Cr 3d": 42, "Ba 5d": 5, "the rest": 7}, "states_at_the_fermi_level_per_eV_per_atom_of_its_element": {"Ba 5d": 0.027, "Cr 3d": 0.24, "N 2p": 0.087}}, "ground_state": {"method": "r²SCAN", "program": "our DFT code", "energy_above_hull_meV_per_atom": 50, "magnetic_order": "ferromagnetic"}, "notes_on_the_results": {"notes": ["Within 1.5 eV of the Fermi level the density of states, per eV and atom and averaged over about 0.1 eV, is highest (0.84) at +0.95 eV. It stays above half of that from +0.68 to +1.28 eV. Within 1.5 eV of the Fermi level it is lowest (0.088) at +0.15 eV.", "The remaining notes are on the crystal's structure and ground state.", "The ground state's bands, in r²SCAN, touch or overlap only slightly, and that functional can close a real gap."]}, "run_times": {"this_property": ["Our DFT code, r²SCAN single point with density of states, 2 runs (10 atoms, 324 k-points, 2,112-point k-mesh for the density of states, spin-polarised): 74 to 80 s each on 16 vCPUs (AMD EPYC).", "Of these, the runs added for the analysis of the shells (methods run: r²SCAN) used 20 vCPU-minutes.", "Of these, the runs added for the analysis of the Fermi level (methods run: r²SCAN) used 21 vCPU-minutes.", "A calculation may also rest on runs that weren't added for it."]}}